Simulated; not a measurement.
{"formula": "LaScSe2", "space_group": "R-3m", "property": "orbital make-up of the electronic states", "method": {"name": "r²SCAN, with Löwdin's projections of the states", "program": "our DFT code", "known_error": "In our tests on 61 crystals, our DFT code and VASP agreed within 0.05 eV on a centre and 1 point on a share nine times in ten, but another choice of orbitals often changes a share by 10 to 60% of itself, and typically moves a centre by 0.1 eV, or by 0.3 for an early metal's d and 0.7 for a metal's p."}, "notes": ["Our DFT code projects the states on free atoms' orbitals, made orthogonal by Löwdin's method, and our own script averages over energy, so counts and shares are approximate.", "A shell's centre is the mean energy of the middle 80% of its filled states, over all its element's atoms, and its marks are the means around their 10% and 90% points. Its count includes its share of the bonds, so a formally empty shell has one too.", "Energies are from the Fermi level, and states are counted down to −12 eV, or −17 for La 5d, Sc 3d and Se 4p. A shell may have gaps between its marks, so its centre is a mean and needn't be a level. Weight in a distant band can pull a mark far out, and the centre too.", "Densities of states are of both spins, and are converged to about 5%, except beside narrow peaks and in dips. Those at the Fermi level are averaged over about 0.1 eV, so beside a steep edge they take in its tail.", "The rest of the states lies in shells that aren't named, such as most elements' outer s, or in no orbital, as between the atoms. Most metals' empty p shells aren't projected on, so their neighbours' counts and shares take in part of that weight.", "The d shells of La and Sc are wide enough to take in part of the neighbours' states, so their weight in the filled states and at the Fermi level can be too high.", "The f shell of La is empty in the free atom, so its count is mixed in from other states, and its weight in the filled states and at the Fermi level depends much on the projection.", "These states are calculated without spin–orbit coupling, which would split Se 4p."], "structure": {"cell": {"a": 4.023, "c": 20.672}, "sites": [["La", "3a", 0, 0, 0], ["Sc", "3b", 0, 0, 0.5], ["Se", "6c", 0, 0, 0.2383]], "relaxed_in": "r²SCAN", "starting_structure": "a calculated one from the Alexandria database"}, "values": {"filled_shells": {"La 5d": {"electrons_per_atom": 2.2, "centre_eV": null, "lower_mark_eV": null, "upper_mark_eV": -0.3}, "La 4f": {"electrons_per_atom": 0.2, "centre_eV": -2.26, "lower_mark_eV": -5.1, "upper_mark_eV": -0.1}, "Sc 3d": {"electrons_per_atom": 1.9, "centre_eV": -3.23, "lower_mark_eV": null, "upper_mark_eV": -0.2}, "Se 4p": {"electrons_per_atom": 4.6, "centre_eV": -4.79, "lower_mark_eV": -6.1, "upper_mark_eV": -3.8}}, "states_at_the_fermi_level_per_eV_per_atom": 0.56, "mean_states_per_eV_per_atom_in_ranges_from_the_fermi_level": {"−1.5 to 0 eV": 0.32, "−0.3 to 0 eV": 0.49, "0 to 0.3 eV": 0.68, "0 to 1.5 eV": 1.4}, "shares_at_the_fermi_level_percent": {"Sc 3d": 42, "La 5d": 36, "La 4f": 10, "Se 4p": 6, "the rest": 6}, "states_at_the_fermi_level_per_eV_per_atom_of_its_element": {"La 5d": 0.8, "La 4f": 0.22, "Sc 3d": 0.94, "Se 4p": 0.066}}, "ground_state": {"method": "r²SCAN", "program": "our DFT code", "energy_above_hull_meV_per_atom": 42, "magnetic_order": "none"}, "notes_on_the_results": {"notes": ["Part of La 5d lies far down, among the s bands, which pull its lower mark down to −9.9 eV, and can pull its centre too, which comes out at −3.25 eV, so neither is given as a value.", "Part of Sc 3d lies far down, among the s bands, which pull its lower mark down to −8.3 eV, so that isn't given as a value.", "Within 1.5 eV of the Fermi level the density of states, per eV and atom and averaged over about 0.1 eV, is highest (3.92) at the upper end of that range. Within 1.5 eV of the Fermi level it is lowest (0.11) at the lower end of that range."]}, "run_times": {"this_property": ["Our DFT code, r²SCAN single point with density of states (4 atoms, 10×10×10 k-mesh, 19×19×19 k-mesh for the density of states): 14 s on 16 vCPUs (AMD EPYC)."]}}